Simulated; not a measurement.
{"formula": "SrCa3Hf4O12", "space_group": "Pm", "property": "second-order optical susceptibility", "method": {"name": "r²SCAN perturbation theory to third order, for the electrons at low frequency with the ions held", "program": "The DFT code, with our own scripts for the figures over directions", "known_error": "In our tests on 17 crystals with gaps over 1.5 eV in r²SCAN, a main entry was typically 15% from the one measured with infrared light and at worst 3 times it, in NaNO₂, and small entries were far rougher."}, "notes": ["The response has local fields but no excitons, and keeps r²SCAN's own gap, which is about 5.0 eV on its k-mesh, though a mesh can miss the band edges.", "d is half of χ⁽²⁾, in Voigt's notation with x, y and z along a, b and c. Symmetry, and Kleinman's at low frequency, gives the entries that aren't listed, and all change sign in the inverted crystal.", "A powder's d is Kurtz and Perry's root mean square over orientations, which ignores phase matching. The largest d is a size, without its sign.", "Miller's ratio is the powder's d over the cube of the mean linear susceptibility.", "The values leave out spin–orbit coupling.", "The remaining notes are on the crystal's structure and ground state.", "The gap in r²SCAN is typically 20 to 30% too narrow, by our tests."], "structure": {"cell": {"a": 5.61, "b": 8.022, "c": 5.752, "beta": 89.91}, "sites": [["Sr", "1a", -0.0015, 0, -0.0039], ["Ca", "1a", 0.4754, 0, 0.5063], ["Ca", "1b", 0.4986, 0.5, 0.415], ["Ca", "1b", 0.9782, 0.5, 0.9064], ["Hf", "2c", 0.4884, 0.2531, 0.9591], ["Hf", "2c", 0.9896, 0.2522, 0.4565], ["O", "1a", 0.5664, 0, 0.9201], ["O", "1a", 0.8894, 0, 0.4405], ["O", "1b", 0.0891, 0.5, 0.4894], ["O", "1b", 0.3858, 0.5, 1.0015], ["O", "2c", 0.1965, 0.2093, 0.7491], ["O", "2c", 0.2914, 0.1982, 0.2582], ["O", "2c", 0.6947, 0.3063, 0.6648], ["O", "2c", 0.7904, 0.3024, 0.1591]], "relaxed_in": "r²SCAN", "starting_structure": "a calculated one from the Materials Project"}, "values": {"powder_d_pm_per_V": 0.2, "largest_d_with_pump_and_harmonic_polarised_alike_pm_per_V": 0.4, "light_polarised_for_that_d": "along a", "d_pm_per_V": {"d11": 0.4, "d12": -0.17, "d13": -0.13, "d33": 0.09, "d32": 0.08, "d31": -0.01}, "refractive_indices_for_light_polarised": {"along b": 2.013, "at θ = 52° from z and φ = 180° from x": 2.022, "at θ = 38° from z and φ = 0° from x": 2.028}, "miller_ratio_pm_per_V": 0.007}, "ground_state": {"method": "r²SCAN", "program": "dft", "energy_above_hull_meV_per_atom": 8, "magnetic_order": "none"}, "run_times": {"this_property": ["r²SCAN DFPT Raman tensors and χ⁽²⁾ with their ground state (20 atoms, 18 k-points, 48-point k-mesh for the density and further k-points of its own for the field's response): 6.7 min on 16 vCPUs (Intel Xeon)."]}}